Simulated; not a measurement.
{"formula": "Sr2Ag2ZrS5", "space_group": "C2/m", "property": "band gap", "method": {"name": "HSE06, without phonons or spin–orbit coupling, but for the values that name the coupling", "program": "dft", "known_error": "In our tests on nine compounds of Cu with an early transition metal, HSE06 was usually too wide, by 0.3 eV on average, and in two such oxides of Ag it was within 0.25."}, "notes": ["HSE06's band edges were sought on its k-mesh, at points where the ground state's bands lie at or near their edges, and where its own levels pointed to a narrower gap. So a place that symmetry doesn't fix is usually taken from those bands, and is only rough.", "Coordinates of k are in the reciprocal axes of the conventional cell."], "values": {"band_gap_eV": 1.16, "gap_type": "indirect", "valence_top_at": "Γ", "conduction_bottom_at": "zone-boundary point k = (1, 0, 0)", "least_direct_gap_eV": 1.47, "least_direct_gap_at": "near k = (0.7, 0, −0.14)", "band_gap_with_spin_orbit_eV": 1.16}, "structure": {"cell": {"a": 13.024, "b": 3.895, "c": 10.285, "beta": 120.18}, "sites": [["Ag", "4i", 0.3496, 0, 0.5842], ["Sr", "4i", 0.1546, 0, 0.7418], ["Zr", "2a", 0, 0, 0], ["S", "2d", 0, 0.5, 0.5], ["S", "4i", 0.1716, 0, 0.2697], ["S", "4i", 0.3933, 0, 0.0571]], "relaxed_in": "r²SCAN", "starting_structure": "a calculated one, made by putting other elements into a structure from the Materials Project or the Crystallography Open Database and relaxing it with the learned potential PET-OMat"}, "ground_state": {"method": "r²SCAN", "program": "dft", "energy_above_hull_meV_per_atom": 13, "band_gap_eV": 0.61, "magnetic_order": "none"}, "notes_on_the_results": {"notes": ["Spin–orbit coupling doesn't change the gap in r²SCAN on this structure, and so is taken not to change HSE06's."]}, "run_times": {"this_property": ["HSE06 single point with band energies (10 atoms, 81 k-points, bands at 6 k-points): 39 s on 16 vCPUs (AMD EPYC).", "r²SCAN+SOC single point with band energies (10 atoms, 81 k-points, with a search for the band edges over many further k-points): 15 s on 16 vCPUs (AMD EPYC).", "Together these used 14 vCPU-minutes.", "Of these, the runs added for a study of the band edges with spin–orbit coupling (methods run: r²SCAN+SOC) used 4.0 vCPU-minutes.", "A calculation may also rest on runs that weren't added for it."]}}